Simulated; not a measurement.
{"formula": "Co2MnSi", "space_group": "Fm-3m", "property": "dilute substitutional solute", "of": {"solute": "Sn"}, "method": {"name": "r²SCAN supercell, relaxed in a fixed cell and corrected for its strain", "program": "dft", "known_error": "In pure non-magnetic metals, plain r²SCAN missed 22 measured heats of solution by 0.13 eV on average and up to 0.5, 32 changes of volume by 0.6 Å³ and up to 3.8, with transition metals' the worst, and 18 bindings with a vacancy by 0.07 eV and up to 0.2, and all three heats at saturation were 0.3 to 0.7 eV too high; no compound was checked; no magnet was checked in this functional."}, "notes": ["One atom of Sn took the place of one of Si or Mn or Co in a ferromagnetic supercell of 64 atoms that repeats every 9.7 Å, and the atoms were relaxed in the fixed cell. Each of three unlike sites was calculated.", "No site between the atoms was calculated. Each relaxation kept its starting symmetry, so a lower form with less would have been missed. Zero-point motion and the entropy of vibrations are left out.", "The remaining notes are on the crystal's structure and ground state.", "r²SCAN can give a metal moments that are too large, or that the real one lacks, and can choose the wrong order."], "values": {"replaces": "Si", "heat_of_solution_from_its_element_eV": 0.5, "chemical_potential_of_the_replaced_atom_for_that_heat_from_its_element_eV": -1.51, "heat_of_solution_at_saturation_eV": 0.58, "change_of_volume_Å3_per_solute_atom": 9.1}, "structure": {"cell": {"a": 5.584}, "sites": [["Co", "8c", 0.25, 0.25, 0.25], ["Mn", "4a", 0, 0, 0], ["Si", "4b", 0.5, 0.5, 0.5]], "relaxed_in": "r²SCAN", "starting_structure": "a calculated one from the Materials Project"}, "ground_state": {"method": "r²SCAN", "program": "dft", "energy_above_hull_meV_per_atom": 0, "magnetic_order": "ferromagnetic"}, "notes_on_the_results": {"notes": ["Its heat of solution on Si is 0.50 eV, counted from grey Sn (space group Fd-3m). That is for the growth of the host that favours the solute most, with a chemical potential, counted from the element at 0 K, of −1.51 eV for Si, in equilibrium with solid MnCo₂ from our own calculations. It would be 1.67 eV on Mn and 3.40 eV on Co, in the growth that favours each. So those differences aren't site preferences. In a growth in which the host is poorest in Si, the Sn prefers the site of Si to that of Mn by 1.73 eV. In a growth in which the host is poorest in Mn, the Sn prefers the site of Si to that of Mn by 0.62 eV. In a growth in which the host is poorest in Co, the Sn prefers the site of Si to that of Mn by 0.62 eV. At saturation the heat on Si is 0.58 eV, with chemical potentials, counted from the elements at 0 K, of 0.00 eV for Sn and −1.43 eV for Si, in equilibrium with solid Co₂MnSn from the Materials Project. The higher that is, the less dissolves. r²SCAN puts grey tin about 0.1 eV too low beside the metal, which raises a heat that is counted from it.", "Relaxing moves the nearest atoms: 8 Co by 0.09 Å outwards on average; 6 Mn by 0.02 Å outwards on average. By the cell's stress and the host's bulk modulus, each atom of Sn would swell the crystal by 9.1 Å³, or 83% of a mean atom's volume. For the fixed cell's strain, 0.06 eV has been taken off its energy there. For so large a misfit, larger cells changed the heats by up to 0.2 eV in our tests. The Sn has next to no moment. It leaves the crystal's net moment as it is."]}, "run_times": {"this_property": ["Choice of a supercell: 2 s on 16 vCPUs (Intel Xeon).", "r²SCAN single point, 3 runs (4 atoms, 3,456 k-points, spin-polarised): 6 to 8 s each on 4 vCPUs (AMD EPYC), summing to 21 s.", "r²SCAN single point, 3 runs (64 atoms, 6×6×6 k-mesh, spin-polarised): 81 s to 2.5 min each on 16 vCPUs (AMD EPYC), summing to 5.2 min.", "r²SCAN relaxation in a fixed cell, 6 runs (64 atoms, 3×3×3 k-mesh, spin-polarised): from 29 s (4 steps) to 64 s (5 steps) on 16 vCPUs (AMD EPYC), summing to 4.6 min.", "Together these used 2.6 vCPU-hours.", "Its runs, timed or not, include those on the perfect crystal, but not any shared ones behind its elements' energies and its competing phases."]}}